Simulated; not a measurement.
{"step": "MoCl5* + Si* → MoCl4* + SiCl*", "covered_by": "Si*, 12 in the cell, or 8.9 a nm²", "face": "Mo₃Si(110)", "about": "Part of a network of reactions for the thermal atomic layer deposition of Mo3Si on itself. The slab was cut from the crystal at rev-vdW-DF2's lattice (a = 4.891 Å), and is 6.7 Å thick, with its lowest 44% of atoms held and Si outermost. In rev-vdW-DF2 it had the lowest surface energy of 15 endings of 5 low-index faces that aren't polar, each in its smallest cell, at chemical potentials midway between those of the film's equilibria with its two neighbouring solids. In rev-vdW-DF2's tests of this slab with Cl, CO and an adatom, a finer k-mesh than the energies' moved an energy of adsorption by up to 0.008 eV (0.5%), a wider cell (where the site was the same) by 0.005 eV (0.3%), and more held layers by 0.05 eV (3.1%), where the percentages are of those energies' mean size.", "method": "Plane-wave PAW DFT in our DFT code. rev-vdW-DF2 made the structures and vibrations, from starts that learned potentials proposed, and r²SCAN+rVV10, optB88-vdW and RPBE are single points on those structures. optB88-vdW is close kin to rev-vdW-DF2, so their agreement shows little. RPBE has no dispersion, so it binds large fragments too weakly, to the slab and to each other. A star marks what is adsorbed. Energies are electronic, with no zero-point energy unless they say so. PET-MAD ran with D3 dispersion. The slab is Mo48Si24, with its lowest 32 atoms held, in a cell of 1.35 nm² by 25 Å, with a dipole correction. Its k-mesh is 2×2 shifted for structures and 3×3 shifted for energies, which are extrapolated from a Gaussian smearing of 0.2 eV. Each energy had a search for lower electronic states. rev-vdW-DF2's also tested for a magnet, and the other methods have spin only where it found one. In a bond or a structure the slab's atoms are marked (s) and the layer's (l), and z is from the slab's highest atom under the layer alone. Atoms count as bonded within 1.22 times the sum of their covalent radii plus 0.1 Å, and hollows of different stacking aren't told apart. Wavenumbers are with the slab held still, so by the reduced mass the stretch of a bond to one of its atoms is too low, by up to about half where that atom is much the lighter. The layer is held still too, so the stretch of a heavy atom's bond to one of its light atoms can be several times too low. The layer serves as the surface. Its atoms stay near their places in the lowest arrangement found in which all touch the slab, and none of the slab's moves by over about 1.8 Å. Each energy is taken against that layer alone. Whatever the equation names is added to the whole layer. Whether such a layer would form, or last at a process's temperature, isn't tested here. Each reactant and product is at its lowest found, in a cell of its own with the whole layer.", "the_layer_alone_in_rev-vdW-DF2": {"copies_by_their_bonds": {"Si to 3 Mo and 2 Si": 6, "Si to 2 Mo and 2 Si": 4, "Si to 3 Mo and 1 Si": 2}, "contacts_of_bonding_length_between_copies": {"Si–Si": 9}}, "search": "The learned potential PET-MAD began 18 scans and 40 guesses with the bonds half made, and refined the lowest. DFT tried 3 of its lowest paths, and a lower one may exist. Moves between sites are taken to be faster than the step.", "known_errors": ["Against 15 barriers of small molecules on Ru, Rh, Ir and NiAl, derived from measurements (three are those of functionals that match molecular beams, one of them RPBE), the mean absolute error was 0.41 eV (46% of the mean size) in rev-vdW-DF2, 0.50 (55%) in r²SCAN+rVV10, 0.35 (39%) in optB88-vdW and 0.16 (18%) in RPBE. On average rev-vdW-DF2 put the 7 from the gas 0.56 eV (77%) too low, the 5 splittings on the surface 0.29 eV (31%) too low and the 3 recombinations 0.28 eV (22%) too high. In rev-vdW-DF2, 29 differences between them of over 0.2 eV (0.87 on average) were 58% off, and 86% had the right sign. So rev-vdW-DF2 missed our pass mark (0.2 eV and 25%, with differences under 50% off and 85% right in sign). RPBE met it. Trends between faces are barely tested. No measured case had a halogen, a precursor or a large ligand, or was on Mo or a silicide.", "In all 26 whole reactions that were checked against tabulated enthalpies (of metal halides, carbonyls and RuO₄), all four methods put the way from the gaseous precursor to the film too far uphill, by a mean 1.6 to 1.9 eV a molecule (47% to 57% of the mean size). Their spread doesn't show this error, and how it's shared among the steps is unknown.", "That check is of clean faces. Among spectators only two values were checked, water's binding among O on Ru and CO's barrier to burning among O on Rh (with 0.44 of a layer, against the measured 0.5), and the mean absolute error was 0.18 eV (20% of the mean size) in rev-vdW-DF2, 0.33 (37%) in r²SCAN+rVV10, 0.18 (21%) in optB88-vdW and 0.27 (30%) in RPBE. These are too few for a pass.", "A lower arrangement may exist. A fragment that is no step's reactant has seldom had such a start.", "Of 161 random states and tops on covered faces, a search twice as long from another seed found one lower by over 0.1 eV for 29 (18%), by 1.12 eV at most, and only a higher one for 25. It found one for 1 of the 2 that had none.", "In 14 random cases with no spin in the narrower cells, VASP's r²SCAN+rVV10 gave the saddles' heights over their two ends within 0.008 eV of this program's on average (1.0% of their mean size), and 0.04 eV at worst."], "outcome": "The top is a saddle that was converged on DFT's forces, with a negative curvature along its mode. DFT relaxations from its two sides gave the structures before and after it. Those could stop at 0.05 eV/Å, so either may be a shelf and no true minimum.", "top_above_the_reactants_eV": {"covered": {"rev-vdW-DF2": 0.73, "r²SCAN+rVV10": 0.91, "optB88-vdW": 0.68, "RPBE": 0.76, "range": "0.23 eV, 30% of their mean size (0.23 eV without RPBE)"}, "clean": {"rev-vdW-DF2": 0.68, "r²SCAN+rVV10": 0.79, "optB88-vdW": 0.66, "RPBE": 0.66}}, "rise_of_the_top_from_the_clean_face_eV": {"rev-vdW-DF2": 1.32, "r²SCAN+rVV10": 1.18, "optB88-vdW": 1.09, "RPBE": 0.93, "range": "0.39 eV, 35% of their mean size (0.23 eV without RPBE)", "signs": "agree"}, "rates": {"about": "By transition-state theory, at kT/h over the highest in free energy of the top and the two sides, with no tunnelling, diffusion or count of equivalent paths. Where two fragments meet, a constant is per site, and is to be multiplied by both coverages. The adsorbate's atoms vibrate harmonically on a rigid slab, with imaginary modes and those under 50 cm⁻¹ raised to that, which understates the entropy of what is loosely bound. They leave out the layer's own vibrations and the entropy of its arrangements. The products apart have no energy here, so no rise to them is counted.", "°C": [200, 300, 400], "forward": {"rev-vdW-DF2_zero_point_change_to_the_top_eV": -0.02, "rev-vdW-DF2_prefactor_over_the_top_at_300_°C_per_s": "9.4e+12", "log10_rate_constant_per_s": {"rev-vdW-DF2": [5.4, 6.7, 7.7], "r²SCAN+rVV10": [3.4, 5.1, 6.3], "optB88-vdW": [5.8, 7.1, 8.0], "RPBE": [5.0, 6.4, 7.4], "range": [2.4, 2.0, 1.7], "range_without_RPBE": [2.4, 2.0, 1.7]}}}, "in_rev-vdW-DF2": {"apart": {"MoCl5*": "Mo to 2 Si; Cl to 1 Si (×2)", "Si*": "Si to 1 Mo and 3 Si", "MoCl4*": "Mo to 1 Mo and 4 Si; Cl to 1 Si (×3)"}, "along_the_path": {"before": {"eV_against_the_top_on_the_structures_mesh": -0.67, "parting_Mo1–Cl6_Å": 2.67, "forming_Cl6–Si7_Å": 4.22, "bonded": "Mo to 2 Si; Cl to 1 Si (×3); Si to 1 Mo and 4 Si"}, "top": {"eV_against_the_top_on_the_structures_mesh": 0.0, "parting_Mo1–Cl6_Å": 3.19, "forming_Cl6–Si7_Å": 2.25, "bonded": "Mo to 2 Si; Cl to 1 Si; Si to 2 Si"}, "after": {"eV_against_the_top_on_the_structures_mesh": -1.03, "parting_Mo1–Cl6_Å": 5.11, "forming_Cl6–Si7_Å": 2.08, "bonded": "Mo to 2 Si; Cl to 1 Si; Si to 4 Si"}}, "at_the_top": {"bonds_to_the_slab_Å": {"Mo1–Si(l)": [2.51, 2.55], "Cl2–Si(l)": [2.23], "Si7–Si(l)": [2.41, 2.46]}, "own_bonds_Å": {"Mo1–Cl2": 2.69, "Mo1–Cl3": 2.28, "Mo1–Cl4": 2.3, "Mo1–Cl5": 2.32, "Cl6–Si7": 2.25}, "bader_charge_e": -0.73, "bader_charges_e": {"Mo1": 1.33, "Cl2": -0.65, "Cl3": -0.45, "Cl4": -0.47, "Cl5": -0.49, "Cl6": -0.66, "Si7": 0.65}, "work_function_eV": {"the_layer_alone": 4.97, "with_it": 5.58}, "moment_of_the_cell_μB": 1.08, "wavenumbers_cm-1": "28i 30 46 54 68 85 102 108 114 121 136 137 150 184 221 252 253 292 331 344 384", "structure_Å": "Mo1 0.00 0.00 3.60; Cl2 0.62 -2.59 3.24; Cl3 -0.50 -0.73 5.71; Cl4 2.25 0.46 3.72; Cl5 -0.57 2.24 3.83; Cl6 -2.96 -1.17 3.56; Si7 -3.64 -3.11 2.64; Si(l) 0.73 -1.22 1.48; Si(l) -1.27 0.23 1.45; Si(l) -4.91 -2.15 0.83; Si(l) -1.92 -3.18 0.89"}}, "notes": ["The equation's Si* is a further atom on the whole layer, which is often bound more weakly than the layer's own, and its coverage isn't the layer's. Handing the same piece to the layer's own atoms is another step, the plain splitting."], "doubts": ["Some of these results are doubtful; see the notes after them."], "notes_on_the_results": {"doubts": ["On PET-MAD 15 of 112 starts of MoCl5* broke up, so it may split as it lands. Its state is only the lowest that stayed whole.", "On PET-MAD 14 of 112 starts of MoCl5* on the clean face broke up, so it may split as it lands. Its state is only the lowest that stayed whole.", "On PET-MAD 41 of 112 starts of MoCl4* on the clean face broke up, so it may split as it lands. Its state is only the lowest that stayed whole."]}, "run_times": ["a search for a fragment's layers with the learned potential PET-MAD (104 atoms): 2,033 s on 16 vCPUs (AMD EPYC).", "anneals by molecular dynamics, and relaxations with a learned potential, and not DFT (84 atoms): 94 s on one shared H100.", "relaxations with a learned potential, and not DFT (84 atoms): 1 s on one shared H100.", "rev-vdW-DF2 relaxation of a slab in our DFT code, 5 runs (84 atoms): 54 to 181 s each on 16 vCPUs (AMD EPYC, Intel Xeon).", "rev-vdW-DF2 single point on a slab in our DFT code, with a search for lower electronic states, 4 runs (84 to 91 atoms): 22 to 727 s each on 16 vCPUs (AMD EPYC, Intel Xeon).", "a search for a fragment's poses with the learned potential PET-MAD (90 atoms): 1,367 s on 16 vCPUs (AMD EPYC).", "a search for a step's saddles with the learned potential PET-MAD (91 atoms): 1,701 s on 16 vCPUs (AMD EPYC).", "rev-vdW-DF2 search for a saddle and its ends in our DFT code, with the learned potential PET-MAD choosing the steps (91 atoms): 3,859 s on 16 vCPUs (Intel Xeon).", "r²SCAN+rVV10 single point on a slab in our DFT code, with a search for lower electronic states, 2 runs (84 to 91 atoms): 233 to 511 s each on 16 vCPUs (AMD EPYC, Intel Xeon).", "optB88-vdW single point on a slab in our DFT code, with a search for lower electronic states, 2 runs (84 to 91 atoms): 70 to 477 s each on 16 vCPUs (Intel Xeon).", "RPBE single point on a slab in our DFT code, with a search for lower electronic states, 2 runs (84 to 91 atoms): 61 to 197 s each on 16 vCPUs (AMD EPYC, Intel Xeon).", "rev-vdW-DF2 force constants of an adsorbate by finite differences in our DFT code, 2 runs (91 atoms): 431 to 866 s each on 16 vCPUs (AMD EPYC, Intel Xeon)."]}